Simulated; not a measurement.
{"title": "I* + H* → HI(g), at the two atoms of one dimer (Si–I and Ge–H) on Si(001)-2×1", "sort": "recombinative desorption", "process": "epitaxy on Si from the vapour, or its doping, pretreatment or contamination", "equation": "I* + H* → HI(g)", "surface": "Si(001)-2×1: rows of dimers, eight to a cell. It is clean but for the reacting site. The site is the two atoms of one dimer (Si and Ge), of which the first bears I and the second H. In the equation, * marks a group on the surface.", "series": [{"series": "recombinative desorption, as the reaction changes (crystal: Si; face: (001)-2×1; cover of the other sites: none; site: the two atoms of one dimer; site's atoms: Si and Ge)", "what_changes": "the reaction", "here": "I* + H* → HI(g), at the two atoms of one dimer (Si–I and Ge–H)"}, {"series": "recombinative desorption, as the site's atoms change (reaction: I* + H* → HI(g); crystal: Si; face: (001)-2×1; cover of the other sites: none; site: the two atoms of one dimer)", "what_changes": "the site's atoms", "here": "at the two atoms of one dimer (Si–I and Ge–H)"}, {"series": "recombinative desorption, as the face changes (reaction: I* + H* → HI(g); crystal: Si; cover of the other sites: none; site's atoms: Si and Ge)", "what_changes": "the face", "here": "(001)-2×1, at the two atoms of one dimer (Si–I and Ge–H)"}, {"series": "recombinative desorption, as the cover of the other sites changes (reaction: I* + H* → HI(g); crystal: Si; face: (001)-2×1; at the two atoms of one dimer (Si–I and Ge–H))", "what_changes": "the cover of the other sites", "here": "none"}, {"series": "recombinative desorption, as the site changes (reaction: I* + H* → HI(g); crystal: Si; face: (001)-2×1; cover of the other sites: none; site's atoms: Si and Ge)", "what_changes": "the site", "here": "at the two atoms of one dimer (Si–I and Ge–H)"}], "method": {"slab": "The slab has 7 atomic layers, and was built at the bulk's r²SCAN+rVV10 lattice constants. Its lowest two layers are held, as is the underside's ending of H. The top's reconstruction and cover were chosen, and weren't tested against others. For this record DFT relaxed all but the 64 held atoms of the slab's 146 (GeSi₁₁₁H₃₃I), in a periodic cell of 15.37 by 15.37 Å at 90° (2.36 nm²) that is 27.5 Å high.", "dft": "Plane-wave PAW DFT in our DFT code, with a cutoff of 510 eV (around which the plane waves fade out), the single k-point (0.25, 0.25), Gaussian smearing of 0.02 eV and a dipole correction. Each gas is one molecule in a box, at the same cutoff. Structures were converged on r²SCAN+rVV10's own forces, to 0.03 eV/Å unless a doubt says otherwise, by our optimiser, in which a learned potential only chooses the next point. Each energy is then a single point with a search for lower electronic states, magnetic ones included. The values in HSE06-D3(BJ), rev-vdW-DF2 and RPBE are such single points on r²SCAN+rVV10's structures, and not those methods' own minima or saddles. RPBE has no dispersion term, so can put a state that dispersion binds, as it does a large adsorbed molecule, far too high.", "search": "Paths were searched with the potential PET-MAD (PET-MAD-S 1.6, learned from r²SCAN without spin), with D3(BJ) added. From 3 choices of reacting atoms it relaxed 189 poses with the bonds half made, tried to climb from 5 of them to saddles, and drove the bonds from 20 other starts, and found 10 paths, repeats included. 2 of the lowest paths were then tried in DFT. The record gives one that runs downhill from the gas if there is one, and otherwise the lowest, preferring those without side reactions. A lower path, or another reaction altogether, may exist.", "zero_point_terms": "They are harmonic, from the vibrations of 8 atoms at and around the reacting bonds, with all the others held. Each is for r²SCAN+rVV10's own states, and needn't suit a method whose value is between others."}, "known_errors": ["This sort of step missed our check against measurements. Against 6 measured barriers to the desorption of H₂ from Si, Ge and diamond, and of HCl and HBr from Ge, with zero-point terms added and the lowest of our mechanisms for each, r²SCAN+rVV10 was off by 0.33 eV on average (15% of their mean size), and too high in 4. On the same structures the error was 0.34 eV (15%) in HSE06-D3(BJ), 0.43 eV (19%) in rev-vdW-DF2, 0.49 eV (21%) in RPBE. Of 8 differences over 0.3 eV between those cases, r²SCAN+rVV10 had the right sign in 8, and was off by 0.63 eV (39%) on average. Most of the references rest on desorption peaks with an assumed prefactor, and are uncertain by about 15%. The largest misses, on diamond, are each for one mechanism. ", "In 94 random steps of this kind, a second search with two to four times the tries found a path more than 0.1 eV lower, or one with no barrier, in 6, where barriers averaged 1.0 eV. Six slower ones hadn't ended, and neither search can find a mechanism that wasn't among its routes.", "On our structures, mostly of non-metals, VASP's single points repeated 133 of r²SCAN+rVV10's barriers to 0.008 eV on average (1% of their mean size), and 159 reaction energies to 0.012 eV (1%). A finer k-mesh moved such values by under 0.01 eV on average (under 1%), and by 0.17 eV at most.", "Energies are electronic ones, extrapolated to no smearing, with no zero-point, thermal or entropy terms and no spin–orbit coupling. They hold for this slab and coverage, and the slab's size wasn't varied for this case."], "reacting_bonds": {"site_and_mechanism": "the two groups join and leave", "bonds_to_form": ["I145–H146"], "bonds_to_break": ["Ge12–H146"], "pairs_that_the_search_drew_together": ["Ge12–I145"], "bonds_free_to_break_or_stay": ["Si11–I145"]}, "outcome": "No saddle was found. The atoms were dragged into the product's bonding, and fell out of it when they were let go. So as far as it was followed, the step needs only the rise to the products apart. The rest of the way to the gas wasn't calculated.", "values": [{"quantity": "rise with no saddle", "definition": "The energy of the products apart less that of the surface before the step. r²SCAN+rVV10 found no saddle on the way. The other methods didn't test for one.", "eV": {"r²SCAN+rVV10": 2.59, "HSE06-D3(BJ)": 2.64, "rev-vdW-DF2": 2.26, "RPBE": 1.86}, "agreement": "The slab's 3 methods with dispersion span 0.38 eV, or 15% of r²SCAN+rVV10's value.", "zero_point_term_to_add_eV": {"r²SCAN+rVV10": -0.09}}, {"quantity": "reaction energy", "definition": "The energy of the products apart less that of the surface before the step. It's negative where the step releases energy. The surface after is the lowest of 3 relaxed forms.", "eV": {"r²SCAN+rVV10": 2.59, "HSE06-D3(BJ)": 2.64, "rev-vdW-DF2": 2.26, "RPBE": 1.86}, "agreement": "The slab's 3 methods with dispersion agree on the sign, and span 0.38 eV, or 15% of r²SCAN+rVV10's value. RPBE, without dispersion, has the same sign as r²SCAN+rVV10.", "zero_point_term_to_add_eV": {"r²SCAN+rVV10": -0.09}}], "notes": ["HSE06-D3(BJ)'s values are less sure, since the program warned of the surface before the step and the surface after the step (dispersion reference change)."], "states": {"about": "All of these are r²SCAN+rVV10's, unless a key names another method. An atom's number is its place in the cell, and a bonded neighbour is any atom within about 1.3 times the sum of the covalent radii, which at a saddle can be a mere contact. Energies count from the surface before the step, with any arriving gas far away. Stiff vibrations are the harmonic ones above 1300 cm⁻¹, of the atoms around the reacting bonds alone. Bader's charges are left out where their basins were doubtful, and on a slab with covalent bonds between like atoms, where their signs can mislead. Löwdin's are on another scale, and are too positive by the electrons that their orbitals miss, as their mean shows. A slab's gap and edges are those of the whole thin slab at its k-points, surface states and underside included, so they aren't the material's own. Those points omit Γ, so they can overstate even the slab's gap, and serve only to compare states. Where a molecule has no bound empty level, its LUMO is a state of its box. The dipole is the whole cell's, and is positive where its positive end is on top.", "in_order": [{"state": "the surface before the step", "is": "a minimum", "energy_eV": 0.0, "lengths_Å": {"I145–H146": 4.08, "Ge12–H146": 1.53, "Ge12–I145": 4.16, "Si11–I145": 2.48}, "stiff_vibrations_per_cm": [2076], "bonded_neighbours_Å": {"Si11": "Si27 2.35, Si23 2.35, Ge12 2.45, I145 2.48", "Ge12": "H146 1.53, Si24 2.40, Si28 2.40, Si11 2.45", "I145": "Si11 2.48", "H146": "Ge12 1.53"}, "loewdin_charges_e": {"Si11": 0.21, "Ge12": 0.04, "I145": -0.1, "H146": 0.0, "mean of all atoms": 0.04}, "gap_eV": {"r²SCAN+rVV10": 0.64, "HSE06-D3(BJ)": 1.02}, "band_edges_from_the_vacuum_eV": {"r²SCAN+rVV10": {"highest_filled": -5.39, "lowest_empty": -4.74}, "HSE06-D3(BJ)": {"highest_filled": -5.56, "lowest_empty": -4.54}}, "dipole_e_Å": -0.36}, {"state": "the path's start", "is": "a minimum", "energy_eV": 0.0, "lengths_Å": {"I145–H146": 4.07, "Ge12–H146": 1.53, "Ge12–I145": 4.15, "Si11–I145": 2.48}}, {"state": "the path's end", "is": "no minimum, but the point to which the atoms were dragged", "energy_eV": 1.82, "lengths_Å": {"I145–H146": 1.94, "Ge12–H146": 2.02, "Ge12–I145": 3.48, "Si11–I145": 2.57}}, {"state": "the surface after the step", "is": "a minimum", "bonded_neighbours_Å": {"Si11": "Si27 2.33, Si23 2.33, Ge12 2.45", "Ge12": "Si11 2.45, Si24 2.47, Si28 2.47"}, "loewdin_charges_e": {"Si11": 0.27, "Ge12": -0.16, "mean of all atoms": 0.04}, "gap_eV": {"r²SCAN+rVV10": 0.59, "HSE06-D3(BJ)": 0.97}, "band_edges_from_the_vacuum_eV": {"r²SCAN+rVV10": {"highest_filled": -5.33, "lowest_empty": -4.74}, "HSE06-D3(BJ)": {"highest_filled": -5.49, "lowest_empty": -4.53}}, "dipole_e_Å": -0.3}, {"state": "the leaving gas", "is": "a molecule of HI", "lengths_Å": {"I145–H146": 1.61}, "stiff_vibrations_per_cm": [2321], "bonded_neighbours_Å": {"I145": "H146 1.61", "H146": "I145 1.61"}, "loewdin_charges_e": {"I145": -0.04, "H146": 0.11, "mean of all atoms": 0.04}, "homo_lumo_gap_eV": {"r²SCAN+rVV10": 5.62, "HSE06-D3(BJ)": 6.19}}]}, "structures": {"about": "Positions in Å of the reacting groups and the atoms that hold them, with the vacuum along +z. The slab is periodic in its plane, so two bonded atoms may be printed a cell apart. The minima and saddles are r²SCAN+rVV10's.", "the path's start": "Si11 8.44 7.69 14.97; Ge12 10.88 7.69 15.02; Si23 7.79 5.79 13.74; Si24 11.41 5.69 13.80; Si27 7.79 9.58 13.74; Si28 11.41 9.69 13.80; I145 7.34 7.69 17.19; H146 11.34 7.69 16.49", "the surface after the step": "Si11 8.65 7.69 14.56; Ge12 10.95 7.69 15.41; Si23 7.78 5.67 13.80; Si24 11.44 5.87 13.81; Si27 7.78 9.70 13.80; Si28 11.44 9.51 13.81"}, "run_times": ["relaxations with the learned potential PET-MAD and D3(BJ) (146 atoms): 85 s on 8 vCPUs (AMD EPYC).", "r²SCAN+rVV10 relaxation in our DFT code, with the learned potential PET-MAD choosing the steps, 6 runs (144 to 146 atoms): 104 to 198 s each on 16 vCPUs (AMD EPYC, Intel Xeon).", "r²SCAN+rVV10 single point in our DFT code, with a search for lower electronic states, 9 runs (144 to 146 atoms): 256 to 672 s each on 16 vCPUs (AMD EPYC, Intel Xeon).", "search for the step's paths with the learned potential PET-MAD and D3(BJ) (146 atoms): 5,407 s on 16 vCPUs (AMD EPYC).", "r²SCAN+rVV10 search for saddles and their ends in our DFT code, with the learned potential PET-MAD choosing the steps (146 atoms): 8,333 s on 16 vCPUs (Intel Xeon).", "r²SCAN+rVV10 relaxation of a molecule in our DFT code, with the learned potential PET-MAD choosing the steps (2 atoms): 19 s on 8 vCPUs (Intel Xeon).", "r²SCAN+rVV10 single point of a molecule in our DFT code, with a search for lower electronic states (2 atoms): 20 s on 8 vCPUs (AMD EPYC 9755).", "rev-vdW-DF2 single point of a molecule in our DFT code, with a search for lower electronic states (2 atoms): 16 s on 8 vCPUs (Intel Xeon).", "RPBE single point of a molecule in our DFT code, with a search for lower electronic states (2 atoms): 8 s on 8 vCPUs (Intel Xeon).", "HSE06-D3(BJ) single point of a molecule in our DFT code, with a search for lower electronic states (2 atoms): 17 s on 8 vCPUs (Intel Xeon).", "rev-vdW-DF2 single point in our DFT code, with a search for lower electronic states, 2 runs (144 to 146 atoms): 85 to 94 s each on 16 vCPUs (AMD EPYC, Intel Xeon).", "RPBE single point in our DFT code, with a search for lower electronic states, 2 runs (144 to 146 atoms): 97 to 174 s each on 16 vCPUs (AMD EPYC, Intel Xeon).", "HSE06-D3(BJ) single point in our DFT code, with a search for lower electronic states, 2 runs (144 to 146 atoms): 22 to 25 s each on one H100.", "r²SCAN+rVV10 force constants by finite differences in our DFT code, 2 runs (144 to 146 atoms): 624 to 1,406 s each on 16 vCPUs (Intel Xeon).", "r²SCAN+rVV10 force constants by finite differences in our DFT code (2 atoms): 30 s on 8 vCPUs (AMD EPYC 9755)."]}